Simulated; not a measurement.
{"formula": "HgAl2Se4", "space_group": "I-4", "property": "point defect", "of": {"defect": "interstitial H"}, "method": {"name": "DD-RSH-CAM supercell at one k-point, with the atoms held where r²SCAN left them after a search in PBEsol, and corrected for its size", "program": "VASP 6.6.1, with our DFT code for the band gap and the permittivities, and pydefect 0.10.1 for the correction", "known_error": "Hydrogen's levels were 0.13 eV from measured ones on average in eight semiconductors."}, "notes": ["Charges from +1 to −1 were calculated, in a supercell of 56 atoms whose images lie 11.6 Å apart. There, at one mean-value k-point, away from Γ, VASP relaxed ten defect structures with PBEsol, and then, with r²SCAN, the best at each charge that the defect held. A relaxation stops, often at its first step in the second functional, once it is predicted to gain under 4 meV more in the first or 8 meV in the second, and that gain is counted. One that runs out of steps may have up to 50 meV left. The size correction (after Kumagai and Oba) uses a static permittivity of 10.0 to 11.5 by axis.", "Only its likeliest places were calculated, so a lower one may have been missed. Only the nearest neighbours are listed, so longer bonds may be left out.", "The remaining notes are on the crystal's structure and ground state.", "The gap in r²SCAN is typically 20 to 30% too narrow, by our tests.", "With spin–orbit coupling a gap in r²SCAN is usually too narrow, so it needn't be nearer the real one than the gap without."], "caution": "The crystal's structure or ground state is in some doubt; see the notes after the results.", "values": {"host_band_gap_eV": 2.9, "stable_charges": [1, -1], "transition_levels": [{"charges": "+1/-1", "above_valence_band_eV": 2.38, "below_conduction_band_eV": 0.52}]}, "structure": {"cell": {"a": 5.811, "c": 10.819}, "sites": [["Hg", "2a", 0, 0, 0], ["Al", "2b", 0, 0, 0.5], ["Al", "2c", 0, 0.5, 0.25], ["Se", "8g", 0.2279, 0.2307, 0.6377]], "relaxed_in": "r²SCAN", "starting_structure": "a measured one from the Crystallography Open Database"}, "ground_state": {"method": "r²SCAN", "program": "our DFT code", "energy_above_hull_meV_per_atom": 0, "magnetic_order": "none"}, "notes_on_the_results": {"notes": ["VASP then ran DD-RSH-CAM on three of the defect's structures and on the perfect cell, with the atoms held. Those are the states that were stable in r²SCAN or might become so, and the hybrid hasn't tested any other charge. The valence-band top is the perfect cell's highest level, moved by r²SCAN's step from its k-point to the true top, and the gap of 2.9 eV is DD-RSH-CAM's by our DFT code. These values leave out spin–orbit coupling, which narrows the ground state's gap by 0.12 eV. DD-RSH-CAM's share of exact exchange falls from 100% at short range to 16% at long range, which is the inverse of the crystal's electronic permittivity, and is half way between at 0.4 Å.", "As the Fermi level rises through the gap, the defect's charge goes from +1 to −1. (+1/−1) lies 2.38 eV above the valence-band top and 0.52 eV below the conduction-band bottom. It takes more than one electron at once (negative U), and there the charge 0 lies 0.50 eV higher by a hydrogen-like estimate.", "Counting from the valence-band top, the study from r²SCAN's energies, in HSE06's gap of 2.4 eV, has (+1/−1) at 1.98 eV. That puts (+1/−1) 0.43 eV below HSE06's conduction-band bottom.", "At a charge of +1, it has 1 Se at 1.51 Å. At a charge of −1, it has 2 Al at 1.75 Å.", "The remaining notes are on the crystal's structure and ground state.", "Learned potentials relaxed some other structures of this formula and put them higher, and DFT didn't calculate them, so one may still be lower."]}, "run_times": {"this_property": ["Our DFT code, r²SCAN DFPT permittivity and Born charges with their ground state (7 atoms, 75 k-points, 7×7×7 k-mesh for the density and further k-points of its own for the field's response): 35 s on 16 vCPUs (AMD EPYC).", "Our DFT code, RPA@r²SCAN dielectric matrix at one q-point with its ground state (7 atoms, 4 k-points, 762 empty bands, 150 eV screening cutoff): 10 s on 16 vCPUs (Intel Xeon).", "Our DFT code, DD-RSH-CAM single point (7 atoms, 4×4×4 k-mesh): 27 s on 16 vCPUs (Intel Xeon).", "Our DFT code, DD-RSH-CAM's screened stand-in single point with band energies (7 atoms, 4×4×4 k-mesh, bands at 1 k-point): 48 s on 16 vCPUs (Intel Xeon).", "Our DFT code, r²SCAN single point (7 atoms, 4×4×4 k-mesh): 8 s on 4 vCPUs (Intel Xeon).", "Our DFT code, HSE06 single point with band energies (7 atoms, 4×4×4 k-mesh, bands at 1 k-point): 36 s on 16 vCPUs (Intel Xeon).", "Our DFT code, r²SCAN single point with band energies (7 atoms, 5×5×5 k-mesh, bands at 4 k-points): 9 s on 4 vCPUs (Intel Xeon).", "Our DFT code, r²SCAN DFPT Γ-point phonons, permittivity and Born charges with their ground state (7 atoms, 75 k-points, 7×7×7 k-mesh for the density and further k-points of its own for the field's response): 49 s on 16 vCPUs (AMD EPYC).", "pydefect, finite-size charge corrections, 15 runs: 2 to 3 s each on 4 vCPUs, summing to 31 s.", "Its runs, timed or not, include those on the perfect crystal, and the semilocal search for the defect's structures."]}}